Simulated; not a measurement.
{"formula": "VMnNi6", "space_group": "P4/mmm", "property": "optical response and colour of a metal", "method": {"name": "r²SCAN", "program": "dft", "known_error": "In our tests on 21 metals, its reflectance near 633 nm missed the measured one by 4 percentage points in the median, but by 19 to 28 in copper, TiN and AuAl₂, and in an earlier test by 38 in VN."}, "notes": ["The spectrum is that of independent particles, without local fields or spin–orbit coupling. The free electrons' damping isn't calculated, but taken as 0.1 eV. The transitions between bands are smeared by 0.1 eV, and their lifetimes, which would smooth peaks and dips, are left out.", "A reflectance is a flat surface's at normal incidence, and the colour is that of its mirror reflection in daylight. They and ε are means over polarisations. The film is free-standing and has that mean ε, and the sunlight is AM1.5G. The sphere is far smaller than the wavelength, and a value for a range is a mean over photon energy.", "These are the figures of the magnetic order that is given, and can change much with that order. The plasma energy and colour can be far off if the moments are false.", "The lowest plasmon is taken as the first energy at which ε₁ rises through zero with an ε₂ under 2, or under 5 if that zero is sharp. The strongest peak of energy loss can lie far higher. Over 8 eV ε₁ often grazes zero, so the plasmon can be many eV wide, and another zero could have counted. Its energy hasn't been tested against measurement.", "The remaining notes are on the crystal's structure and ground state.", "r²SCAN can give a metal moments that are too large, or that the real one lacks, and can choose the wrong order."], "values": {"unscreened_plasma_energy_of_free_electrons_eV": 3.02, "least_unscreened_plasma_energy_over_polarisations_eV": 2.48, "polarisation_of_plasmon_and_onset": "across c", "lowest_plasmon_eV": 10.83, "interband_onset_eV": null, "reflectance_percent": {"450 nm": 69, "550 nm": 68, "633 nm": 69, "650 nm": 68}, "permittivity_at_633_nm": {"ε1": -9.7, "ε2": 43}, "interband_ε2": {"0.5 eV": 51, "0.75 eV": 62, "1 eV": 73, "1.25 eV": 67, "1.5 eV": 52, "2 eV": 41, "3 eV": 17, "5 eV": 5.7}, "plasmonic_quality_−ε1/ε2_at_633_nm": 0.23, "colour_CIELAB": {"L*": 86, "a*": 1, "b*": 0, "C*": 1}, "sunlight_absorbed_by_an_opaque_piece_percent": 32, "daylight_through_a_10_nm_film_percent": 11, "width_of_hyperbolic_range_eV": 0.0, "absorption_of_a_small_sphere_in_water_um2_per_um3": {"400 to 700 nm": 9.1, "700 to 1350 nm": 2.4}, "mean_interband_ε2_from_800_to_2500_nm": 63}, "structure": {"cell": {"a": 3.535, "c": 7.057}, "sites": [["V", "1a", 0, 0, 0], ["Mn", "1b", 0, 0, 0.5], ["Ni", "1c", 0.5, 0.5, 0], ["Ni", "1d", 0.5, 0.5, 0.5], ["Ni", "4i", 0, 0.5, 0.2426]], "relaxed_in": "r²SCAN", "starting_structure": "a calculated one from the Alexandria database"}, "ground_state": {"method": "r²SCAN", "program": "dft", "energy_above_hull_meV_per_atom": 10, "magnetic_order": "ferromagnetic"}, "notes_on_the_results": {"notes": ["The free electrons' plasma energy is 3.02 eV (3.3 across c and 2.5 along c). The plasmon is given for light polarised across c, where the crystal conducts best. That polarisation's ε₁ first rises through zero at 0.35 eV, but with an ε₂ of 61 that is too damped to count as a plasmon. The lowest zero that is sharp, or has little loss, is the plasmon at 10.83 eV.", "Up to 8 eV, the mean ε₂ of the transitions between bands has a local peak of 75 at 1.1 eV. For light polarised across c, the ε₂ of the transitions between bands is already over 1 at 0.3 eV, the lowest energy that is looked at, so no onset is given. A clear window, in which it stays under 1 just above the plasmon, is looked for only where the plasmon lies under 5 eV.", "The absorption of a small sphere of it in water has no strong, clear peak between 0.5 and 5 eV, but rises to 94 μm² per μm³ by 5 eV. The sphere's plasmon needs ε₁ near −3.5 and a small ε₂.", "From 1.20 eV to 1.36 eV, ε₁ is negative for one polarisation and positive for another, and that is the widest of several such stretches. But to count as hyperbolic it has to be larger in size than ε₂ in both, and no such range is 0.05 eV wide. Within that stretch it comes nearest at 1.26 eV, where ε is 5.8 + 68i across c and −4.5 + 63i along c."]}, "run_times": {"this_property": ["r²SCAN single point with independent-particle optics (8 atoms, 968 k-points, 484-point k-mesh for the optics, 142 bands, k·p interpolation between the k-points, spin-polarised): 3.6 min on 4 vCPUs (AMD EPYC)."]}}